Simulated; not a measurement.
{"formula": "SrIn2", "space_group": "P6_3/mmc", "property": "relaxed structure and formation energy", "method": {"name": "r²SCAN", "program": "dft", "known_error": "On alloys and other crystals with few anions or none in our tests, it missed measured formation enthalpies by 0.05 eV per atom and volumes by 1.5% on average."}, "notes": ["A learned potential took the relaxation's first steps, and DFT finished it. No distortion of lower symmetry was looked for, except any that an order of spins or orbitals brings, so the crystal may be unstable against one.", "The hull is built from a list of measured and predicted phases of these elements, in the same method. Most of those were relaxed by a learned potential and then loosely by DFT, which in a few left the potential's cell as it was.", "The states at the Fermi level are averaged over about 0.1 eV.", "The formation energy is relative to fcc Sr (ferromagnetic in r²SCAN, unlike the real metal; the moments lower it by about 8 meV per atom) and tetragonal In."], "structure": {"cell": {"a": 5.037, "c": 8.135}, "sites": [["Sr", "2b", 0, 0, 0.25], ["In", "4f", "1/3", "2/3", 0.0471]], "relaxed_in": "r²SCAN", "before_relaxation": {"source": "a calculated one from the Materials Project", "space_group": "P6_3/mmc", "cell": {"a": 5.044, "c": 8.115}, "sites": [["Sr", "2b", 0, 0, 0.25], ["In", "4f", "1/3", "2/3", 0.0465]]}}, "values": {"formation_energy_eV_per_atom": -0.621, "energy_above_hull_meV_per_atom": 0, "cohesive_energy_eV_per_atom": 2.82, "band_gap_eV": 0.0, "states_at_fermi_level_per_eV_per_atom": 0.11, "unenhanced_sommerfeld_coefficient_mJ_per_K2_per_mol_of_atoms": 0.26, "density_g_per_cm3": 5.9, "volume_Å3_per_atom": 29.79, "magnetic_order": "none", "dimensions_of_bonding": 3, "is_polar": false, "nearest_neighbours_Å": {"In–In": 3.01, "Sr–In": 3.34}, "neighbours": {"Sr": "12 In (6 at 3.34 and 6 at 3.78 Å) and 2 Sr at 4.07 Å", "In": "4 In (3 at 3.01 and 1 at 3.30 Å) and 6 Sr (3 at 3.34 and 3 at 3.78 Å)"}, "lowest_mixture_of_other_formulas": [{"formula": "Sr5In9", "space_group": "R-3m", "share_of_atoms": 0.718, "formation_energy_eV_per_atom": -0.533, "structure_is_by_analogy": true}, {"formula": "Sr3In8", "space_group": "Immm", "share_of_atoms": 0.282, "formation_energy_eV_per_atom": -0.488, "structure_is_from": "OQMD"}], "energy_above_that_mixture_meV_per_atom": -101}, "measured": ["The measured melting point is 1203 K, by thermal analysis (assessed by the Alloy Phase Diagram Program)."], "notes_on_the_results": {"notes": ["Learned potentials relaxed some other structures of this formula and put them higher, and DFT didn't calculate them, so one may still be lower. The nearest are in space groups Imma, P6/mmm and P4/nmm, and are estimated to lie about 15, 75 and 80 meV per atom higher.", "The relaxed crystal is itself among the listed phases, one from the Materials Project, and the Materials Project or the COD lists a sample in its space group.", "No moments survive from a start with parallel spins.", "It has no gap, as the valence and conduction bands overlap, by at least 0.65 eV."]}, "run_times": {"relaxation_and_ground_state": ["r²SCAN single point, 4 runs (6 atoms): from 4 s (245 k-points, light settings) to 9 s (245 k-points, spin-polarised, light settings) on 4 vCPUs (AMD EPYC), summing to 27 s.", "r²SCAN relaxation (6 atoms, 320 k-points, 5 steps): 19 s on 4 vCPUs (AMD EPYC).", "r²SCAN single point with band energies, 3 runs (6 atoms, 320 k-points): from 6 s (bands at 11 k-points) to 10 s (bands at 125 k-points) on 4 vCPUs, summing to 22 s.", "r²SCAN single point with band energies (6 atoms, 320 k-points, bands at 327 k-points): 9 s on 16 vCPUs (AMD EPYC).", "Together these used 6.9 vCPU-minutes."]}}